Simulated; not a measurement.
{"formula": "CaCo2SiAs", "space_group": "I4mm", "property": "magnetic ground state among collinear orders", "method": {"name": "r²SCAN", "program": "dft", "known_error": "On metals of V to Ni other than oxides and halides in our tests, it told rightly whether a magnet has a net moment or is an antiferromagnet in 82 of 96, made strong magnets' net moments 14% too large on average, and gave moments to 13 of 22 that have no magnetic order. Its competing phases and elements may have used any of our builds. Put on one zero, their energies agreed within 0.13 meV per atom in nine of ten, but about one magnetic run in fifty ended in another state."}, "notes": ["The moments are spins alone, and a site's is that within a sphere whose radius is about 0.4 of its atom's shortest bond.", "r²SCAN puts the magnetic metals Cr, Fe and Co too low in energy beside many of their compounds, so one that has been made can seem unstable, most of all where that element is among its competing phases.", "Plain r²SCAN's moments in the antiferromagnetic metals that we tested were about right where the measured ones are large, but 1 to 2 μB too high where those are about 2 μB or less. Plain r²SCAN also gives moments, small or large, to many metals that have no magnetic order."], "caution": "Some of these results are doubtful; see the notes after them.", "structure": {"cell": {"a": 3.928, "c": 9.964}, "sites": [["Ca", "2a", 0, 0, 0], ["Co", "4b", 0, 0.5, 0.2463], ["Si", "2a", 0, 0, 0.6367], ["As", "2a", 0, 0, 0.3709]], "relaxed_in": "r²SCAN", "starting_structure": "a calculated one from the Open Quantum Materials Database"}, "values": {"magnetic_order": "antiferromagnetic", "kind_of_order_is_decided_in_this_method": true, "net_moment_μB_per_formula_unit": 0.0, "site_moments_μB": {"Co": [0.67, -0.67]}, "list_of_orders": [{"order": "spins opposed in none of the Co–Co pairs at 2.79 Å and all at 4.95 Å", "energy_meV_per_magnetic_atom": -2.1}, {"order": "spins opposed in none of the Co–Co pairs at 2.79 Å and half at 4.95 Å (0.5 μB on Co)", "energy_meV_per_magnetic_atom": -0.8}, {"order": "parallel spins (0.5 μB on Co)", "energy_meV_per_magnetic_atom": 0}, {"order": "the ground state's order (spins opposed in half of the Co–Co pairs at 2.79 Å and all at 4.95 Å)", "energy_meV_per_magnetic_atom": 1.2}]}, "ground_state": {"method": "r²SCAN", "program": "dft", "energy_above_hull_meV_per_atom": 122}, "notes_on_the_results": {"notes": ["By their coarse meshes of k-points, the list's energies can be several meV off.", "Spins are opposed in half of the Co–Co pairs at 2.78 Å and in all at 3.93 Å.", "This is the lowest state found from 11 collinear starts. The list's distances and energies, per Co, are from rougher runs with fewer k-points, on the structure relaxed from parallel spins. With the two compared states relaxed and with the full k-points, this state lies 5.5 meV per Co below parallel spins. The order that is lowest in the list has no final run to set against this one, so the pattern of the opposed spins is in doubt. The list leaves out further states, from +3.2 up.", "In its magnetic order, a distortion strains the crystal by up to 1.1%, which is averaged out in the structure that is given."]}}